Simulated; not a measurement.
{"formula": "BaIn2F8", "space_group": "C2/m", "property": "phonon spectrum", "method": {"name": "harmonic phonons by finite displacements in r²SCAN", "program": "The DFT code for the forces and phonopy 4.13 for the interpolation, with our own scripts for the force constants and sums", "known_error": "In our tests of r²SCAN on insulators without moments, the highest optical frequency at Γ, without any longitudinal shift, was typically 1.3% from the measured one (91 crystals) and the entropy at 298 K 1.2% (62), with nine in ten within about 6 and 4%, but one soft polar mode was 30% too low."}, "notes": ["The force constants are from frozen waves at 6 distinct wavevectors, on a superlattice that is at least 8 Å across.", "The LO–TO splitting is from Born charges and ε∞ found by perturbation theory with r²SCAN.", "The optical frequencies at Γ are without the shift of the longitudinal modes.", "On a superlattice under 10 Å across the displacements may be off by 5% or more, since it has few of the long waves on which they rest.", "The sums over the modes are given whether or not the crystal survives to each temperature, and leave out anharmonicity and thermal expansion.", "An instability between the calculated wavevectors could be missed, as could a weak one to a uniform strain.", "The Debye temperature is that of a Debye spectrum with the same mean frequency, and can lie far from the usual one, which rests on the sound waves.", "The dispersion's lines are in the reciprocal axes of the conventional cell, and run from Γ up to the wave that doubles the primitive cell. A point with * is interpolated, which is least sure for the lowest branches, and can make a real mode imaginary. At ζ = 0 the longitudinal modes have their shift for that direction. On a superlattice under 10 Å across, a low mode with * can be off by half or more, as one was in our test of HfVGe.", "Wavevectors q are in the reciprocal axes of the conventional cell. After ≡ comes the shortest equivalent one.", "The remaining notes are on the crystal's structure and ground state.", "The gap of a halide in r²SCAN is typically 25 to 35% too narrow, by our tests."], "values": {"has_imaginary_modes": false, "highest_frequency_cm-1": 498, "optical_frequencies_at_gamma_cm-1": [95, 103, 108, 121, 140, 148, 178, 182, 185, 200, 204, 214, 233, 242, 256, 262, 264, 272, 278, 328, 331, 360, 363, 373, 386, 413, 423, 426, 453, 470], "highest_longitudinal_frequency_at_gamma_cm-1": 487, "frequencies_at_zone_boundary_cm-1": {"q = (1, 0, 0) ≡ (0, 1, 0)": [54, 63, 77, 79, 84, 105, 134, 140, 154, 162, 173, 193, 204, 213, 222, 223, 234, 263, 264, 268, 294, 315, 335, 353, 356, 382, 388, 391, 422, 423, 428, 468, 471], "q = (1/2, 1/2, 0)": [67, 70, 88, 88, 97, 103, 121, 140, 155, 165, 171, 203, 204, 213, 232, 232, 245, 246, 249, 270, 282, 294, 326, 344, 346, 388, 403, 406, 417, 435, 447, 447, 476], "q = (1/2, 1/2, 1/2)": [73, 84, 99, 118, 118, 124, 148, 153, 158, 171, 180, 182, 189, 206, 224, 235, 236, 245, 249, 279, 286, 298, 320, 326, 346, 363, 368, 395, 419, 428, 429, 481, 487], "q = (1, 0, 1/2) ≡ (0, 1, 1/2)": [86, 87, 92, 94, 97, 112, 149, 158, 162, 163, 167, 184, 198, 202, 212, 213, 243, 271, 276, 278, 286, 317, 333, 333, 339, 375, 382, 385, 406, 408, 418, 478, 493], "q = (0, 0, 1/2)": [87, 90, 96, 100, 115, 125, 154, 157, 164, 178, 185, 196, 209, 216, 222, 225, 230, 249, 272, 273, 283, 291, 325, 333, 352, 367, 371, 393, 397, 412, 425, 474, 498]}, "dispersion_cm-1": {"(ζ, 0, 0)": {"ζ = 0": [0, 0, 0, 95, 103, 108, 126, 140, 167, 178, 185, 199, 200, 204, 214, 233, 242, 256, 262, 264, 272, 328, 331, 331, 363, 373, 386, 413, 423, 426, 453, 455, 470], "ζ = 1/2*": [47, 62, 90, 92, 94, 110, 131, 139, 161, 163, 169, 201, 204, 218, 220, 228, 244, 250, 259, 262, 279, 299, 322, 350, 352, 375, 403, 414, 414, 436, 437, 458, 474], "ζ = 1": [54, 63, 77, 79, 84, 105, 134, 140, 154, 162, 173, 193, 204, 213, 222, 223, 234, 263, 264, 268, 294, 315, 335, 353, 356, 382, 388, 391, 422, 423, 428, 468, 471]}, "(0, ζ, 0)": {"ζ = 0": [0, 0, 0, 95, 103, 108, 121, 148, 150, 178, 182, 185, 200, 205, 214, 233, 256, 262, 264, 266, 278, 328, 331, 355, 360, 373, 386, 413, 418, 423, 426, 453, 482], "ζ = 1/2*": [25, 42, 84, 88, 96, 111, 118, 121, 150, 173, 179, 194, 204, 213, 218, 230, 243, 253, 259, 275, 287, 329, 329, 354, 357, 370, 387, 412, 419, 423, 425, 459, 478], "ζ = 1": [54, 63, 77, 79, 84, 105, 134, 140, 154, 162, 173, 193, 204, 213, 222, 223, 234, 263, 264, 268, 294, 315, 335, 353, 356, 382, 388, 391, 422, 423, 428, 468, 471]}, "(0, 0, ζ)": {"ζ = 0": [0, 0, 0, 101, 103, 108, 125, 140, 152, 178, 185, 189, 200, 204, 214, 242, 250, 256, 264, 272, 274, 328, 331, 332, 363, 363, 373, 386, 423, 426, 453, 470, 483], "ζ = 1/4*": [48, 53, 93, 114, 115, 130, 132, 153, 163, 169, 178, 191, 196, 203, 210, 240, 242, 250, 256, 283, 284, 308, 336, 341, 349, 365, 379, 383, 397, 423, 438, 480, 489], "ζ = 1/2": [87, 90, 96, 100, 115, 125, 154, 157, 164, 178, 185, 196, 209, 216, 222, 225, 230, 249, 272, 273, 283, 291, 325, 333, 352, 367, 371, 393, 397, 412, 425, 474, 498]}}, "density_of_states": {"bin_width_cm-1": 25, "percent_of_modes": [0, 1, 3, 7, 7, 5, 8, 7, 8, 7, 6, 6, 4, 5, 5, 5, 6, 4, 2, 4]}, "mean_frequency_cm-1": 254, "mean_frequency_by_element_cm-1": {"Ba": 108, "In": 175, "F": 292}, "debye_temperature_of_the_mean_frequency_K": 488, "widest_gap_cm-1": 0, "zero_point_energy_meV_per_atom": 47.3, "vibrational_free_energy_meV_per_atom": {"50 K": 47, "100 K": 45, "200 K": 32, "298 K": 11, "600 K": -95, "1000 K": -294}, "vibrational_entropy_J_per_K_mol_atoms": {"50 K": 1.8, "100 K": 6.7, "200 K": 17.0, "298 K": 25.1, "600 K": 41.2, "1000 K": 53.6}, "isochoric_heat_capacity_J_per_K_mol_atoms": {"50 K": 4.0, "100 K": 10.8, "200 K": 18.6, "298 K": 21.6, "600 K": 24.0, "1000 K": 24.6}, "isochoric_specific_heat_at_298_K_J_per_g_K": 0.458, "mean_on_site_force_constant_N_per_m": {"Ba": 111, "In": 261, "F": 109}, "rms_displacement_along_one_axis_at_298_K_Å": {"Ba": 0.085, "In": 0.072, "F": 0.101}, "rms_displacement_along_one_axis_at_0_K_Å": {"Ba": 0.036, "In": 0.033, "F": 0.061}, "rms_displacement_by_axis_at_298_K_Å": {"Ba": {"a": 0.09, "b": 0.082, "c": 0.083}, "In": {"a": 0.07, "b": 0.075, "c": 0.07}, "F": {"a": 0.105, "b": 0.097, "c": 0.1}}}, "structure": {"cell": {"a": 6.734, "b": 10.263, "c": 4.159, "beta": 98.75}, "sites": [["Ba", "2a", 0, 0, 0], ["In", "4h", 0, 0.3256, 0.5], ["F", "4g", 0, 0.2648, 0], ["F", "4i", 0.3978, 0, 0.2272], ["F", "8j", 0.1882, 0.1415, 0.5608]], "relaxed_in": "r²SCAN", "starting_structure": "a calculated one, made by putting other elements into a structure from the Materials Project or the Crystallography Open Database and relaxing it with the learned potential PET-OMat"}, "ground_state": {"method": "r²SCAN", "program": "dft", "energy_above_hull_meV_per_atom": 0, "magnetic_order": "none"}, "notes_on_the_results": {"notes": ["The zone's boundary is listed only where a wave doubles the cell. The softest mode there has 60% of its kinetic energy on Ba, 22% on In and 18% on F. Ba moves furthest.", "The spectrum has no gap wider than 6 cm⁻¹."]}, "run_times": {"this_property": ["r²SCAN single point, 90 runs: from 13 s (11 atoms, 96 k-points) to 31 s (22 atoms, 48 k-points) on 4 vCPUs (AMD EPYC), summing to 36 min.", "r²SCAN DFPT permittivity and Born charges with their ground state (11 atoms, 72 k-points, further k-points of its own for the field's response): 19 s on 16 vCPUs (AMD EPYC).", "phonopy, phonon spectrum and thermal properties from given force constants (11 atoms): 4 s on 4 vCPUs (AMD EPYC).", "phonopy, phonon density of states from given force constants (11 atoms): 3 s on 4 vCPUs (AMD EPYC).", "phonopy, phonon dispersion from given force constants (11 atoms): 2 s on 4 vCPUs (AMD EPYC).", "Together these used 2.5 vCPU-hours."]}}